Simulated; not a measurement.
{"formula": "Y3Ru2Ge4", "space_group": "C2/m", "property": "plasma frequency and Fermi velocity", "method": {"name": "r²SCAN", "program": "The DFT code and BoltzTraP2 26.3.1", "known_error": "In our tests on 28 metals, its plasma frequencies missed the measured ones by 13% in the median and were mostly too high, most of all in the magnets Fe and FeSn, at 1.7 and 2.6 times the measured."}, "notes": ["BoltzTraP2 interpolated the bands from 349 irreducible k-points. The sums over the Fermi surface are at 300 K, without spin–orbit coupling. The plasma frequency is Drude's, unscreened. All electrons are taken to have one mean free path λ, which isn't calculated. Correlations that make electrons heavier are left out."], "structure": {"cell": {"a": 10.734, "b": 4.311, "c": 8.148, "beta": 109.37}, "sites": [["Y", "2a", 0, 0, 0], ["Y", "4i", 0.3781, 0, 0.3034], ["Ru", "4i", 0.3177, 0, 0.6399], ["Ge", "4i", 0.096, 0, 0.4043], ["Ge", "4i", 0.2863, 0, 0.9211]], "relaxed_in": "r²SCAN", "starting_structure": "a calculated one from the Alexandria database"}, "values": {"plasma_frequency_eV": 2.81, "rms_fermi_velocity_1e5_m_per_s": 3.62, "resistivity_times_mean_free_path_1e-16_ohm_m2": 24.0, "lowest_plasma_frequency_eV": 1.99, "highest_plasma_frequency_eV": 3.14, "resistivity_times_mean_free_path_along_best_axis_1e-16_ohm_m2": 18.7, "resistivity_times_mean_free_path_along_worst_axis_1e-16_ohm_m2": 44.0}, "ground_state": {"method": "r²SCAN", "program": "dft", "energy_above_hull_meV_per_atom": 3, "magnetic_order": "none"}, "notes_on_the_results": {"notes": ["The plasma frequency is 1.99 eV at 14° from the normal to the ab plane and 3.14 across that direction, with a root mean square of 2.81. On their own k-mesh, these sums have 0.46 states per eV and atom at the Fermi level.", "The resistivity times λ is 18.7 × 10⁻¹⁶ Ω m² at 11° from a, 20.6 along b and 44.0 at 11° from the normal to the ab plane, with a harmonic mean of 24.0."]}, "run_times": {"this_property": ["r²SCAN single point with band energies, 3 runs (9 atoms, 288 k-points): from 11 s (bands at 134 k-points) to 17 s (bands at 320 k-points) on 16 vCPUs (AMD EPYC), summing to 44 s.", "BoltzTraP2, band interpolation and Boltzmann transport, 2 runs (9 atoms, 5 bands): 3 s (134 irreducible k-points) and 3 s (349 irreducible k-points) on 4 vCPUs (AMD EPYC).", "Together these used 12 vCPU-minutes."]}}